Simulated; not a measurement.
{"formula": "BiNbO4", "space_group": "C2/c", "property": "refractive index and optical absorption", "method": {"name": "r²SCAN with spin–orbit coupling, by independent particles, with the shift that would give HSE06's gap without the coupling, and without excitons, local fields or phonons", "program": "dft", "known_error": "In our tests it missed 15 measured gaps of compounds of Tl, Pb or Bi by 0.4 eV on average, mostly too low, and eight refractive indices were 4% too high."}, "notes": ["Each transition is smeared by 0.1 eV, which limits how well an onset is placed.", "The onsets share the error of HSE06's gap. In our tests on 25 oxides of early transition metals to which it gave 2 to 4 eV, HSE06 missed the measured gap, mostly an edge of absorption, by 0.4 eV on average, and was usually too wide.", "The remaining notes are on the crystal's structure and ground state.", "With spin–orbit coupling a gap in r²SCAN is usually too narrow, so it needn't be nearer the real one than the gap without."], "caution": "The crystal's structure or ground state is in some doubt; see the notes after the results.", "structure": {"cell": {"a": 5.886, "b": 12.824, "c": 5.3, "beta": 111.46}, "sites": [["Bi", "4e", 0, 0.1684, 0.25], ["Nb", "4e", 0, 0.4293, 0.25], ["O", "8f", 0.1922, 0.4546, 0.6443], ["O", "8f", 0.2369, 0.3234, 0.2764]], "relaxed_in": "r²SCAN", "starting_structure": "a calculated one from the Alexandria database"}, "values": {"refractive_index_at_long_wavelengths": 2.33, "electronic_permittivity": 5.43, "refractive_index_at_589_nm": 2.46, "refractive_index_at_589_nm_by_polarisation": {"at 22° from c": 2.13, "along b": 2.6, "at 43° from a": 2.62}, "birefringence_at_long_wavelengths": 0.418, "birefringence_at_589_nm": 0.492, "abbe_number": 13, "onset_of_direct_absorption_at_1_per_μm_eV": 3.3, "onset_above_band_gap_eV": 0.18, "onset_of_direct_absorption_at_10_per_μm_eV": 3.49, "direct_absorption_at_589_nm_per_μm": 0, "efficiency_of_an_ideal_solar_cell_0.5_μm_thick_by_direct_absorption_percent": 2.1}, "ground_state": {"method": "r²SCAN", "program": "dft", "energy_above_hull_meV_per_atom": 138, "magnetic_order": "none"}, "notes_on_the_results": {"notes": ["Every transition is moved up by 0.79 eV, which without the coupling would make the least direct gap 3.72 eV, as in HSE06. The coupling narrows r²SCAN's least direct gap by 0.43 eV, to 2.51 eV, which the shift makes 3.30 eV. It narrows r²SCAN's band gap by 0.41 eV, and the same change turns the 3.52 eV in HSE06 into 3.11 eV.", "The polarisations' onsets lie close together: their spread, from where one reaches 1 per μm to where all do, is 0.03 eV.", "Up to 10 eV, the mean ε₂, smoothed by 0.1 eV, has peaks of 7.8 at 5.3 eV and 4.8 at 8.1 eV.", "Sunlight (AM1.5G) offers 1.3 mA/cm² above the band gap of 3.11 eV, of which a film 500 nm thick on a mirror, with no reflection at its front, absorbs 0.8 by direct transitions. With only the radiative loss of a perfect absorber with that gap, a film's efficiency would be 2.1%.", "Without the coupling, by the same functional and shift, absorption would reach 1 per μm at 3.75 eV, which is 0.23 eV above its band gap of 3.52 eV; the spread between polarisations would be 0.31 eV; the index at 589 nm would be 2.37; the Abbe number would be 17.4; a film's efficiency would be 0.4%.", "The remaining notes are on the crystal's structure and ground state.", "The crystal lies 138 meV per atom above another structure of this formula, a measured one (COD 1532718) in space group Pnna.", "Without spin–orbit coupling, a wide gap in r²SCAN of an oxide of Bi is typically within about 10% of the measured edge of absorption."]}, "run_times": {"this_property": ["r²SCAN single point (12 atoms, 48 k-points): 6 s on 4 vCPUs (AMD EPYC).", "HSE06 single point with band energies (12 atoms, 48 k-points, bands at 8 k-points): 14 s on 16 vCPUs (AMD EPYC).", "r²SCAN+SOC single point with band energies (12 atoms, 48 k-points, with a search for the band edges over many further k-points): 12 s on 16 vCPUs (AMD EPYC).", "r²SCAN+SOC single point with independent-particle optics (12 atoms, 5×5×5 k-mesh, 15×15×15 k-mesh for the optics, 202 bands): 19 min on 16 vCPUs (Intel Xeon).", "r²SCAN single point with independent-particle optics (12 atoms, 5×5×5 k-mesh, 15×15×15 k-mesh for the optics, 101 bands): 59 s on 16 vCPUs (AMD EPYC).", "r²SCAN single point with independent-particle optics (12 atoms, 108 k-points, 101 bands, k·p interpolation between the k-points): 55 s on 4 vCPUs (AMD EPYC).", "Together these used 5.6 vCPU-hours."]}}